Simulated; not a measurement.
{"material": "amorphous SiO₂/largely crystalline HfO₂ with an oxide layer of 50% Eu and 50% La", "family": "dipole layers between amorphous silica and largely crystalline hafnia", "design": {"dopant": "La", "codopant": "Eu", "share": 50}, "added_cations_1e14_per_cm2": {"Eu": 3.63, "La": 3.63}, "method": "Learned potentials made this structure. NEP89 quenched the two films, and PET-MAD relaxed them, and then, with every mass set to 25 u, melted the middle of the stack at 5000 K, held it at 3200 K for 4.5 ps, cooled it to 1400 K in 9 ps and then to 100 K, and relaxed it. r²SCAN in VASP at 420 eV (PAW, Γ point, dipole correction) then relaxed it for up to 12 steps, towards 0.12 eV/Å. Atoms tagged 0 stayed where the potentials put them, and those tagged 2 moved as one body. A threshold shift is the vacuum step of a blank, which is the same stack with a layer of HfO₂, less this stack's. The learned potential is poor for open 4f shells, so it melted Y in place of Eu, and only the DFT relaxation tells the two apart. There Eu is trivalent, with its 4f electrons held in the core, so their levels are left out of the gap. Our DFT code has no PAW file of Eu, Gd or Yb with 4f in the core, so VASP calculated these cells. The undoped ones are our DFT code's.", "check_against_measurements": "This method missed its check: for six elements, differences between mean shifts were 0.32 V off, where 0.25 was allowed and predicting no change gives 0.44. That supports a large change's direction, and not its size. The other quantities are unchecked. No measured shift was compared for Eu.", "limits": "There is no silicon channel, gate metal or fixed charge, and the layer was put at the interface by hand. The potentials have no explicit long-range electrostatics. PET-MAD's energies favour large dipoles more than r²SCAN's do, so it probably exaggerates differences between layers. The slab's free faces can set its gap. The melt's height is fixed by an assumed volume for each oxide, which the added thickness mostly repeats.", "note": "This is one small glass. Its step scatters from glass to glass by 0.6 to 1.2 V, depending on the layer, so only the mean of many is a prediction. A state's shares are of its weight inside VASP's PAW spheres, and another division would give other shares.", "zero_of_the_shifts": "The blank only adds HfO₂ to HfO₂, which should shift nothing, yet its vacuum step lies 0.26 ± 0.05 V from that of the stack with no layer, for an unknown cause. So the zero of these shifts is unsure by about that much, and those from the blank were mostly more negative than the measured ones.", "threshold_shift_of_all_cells_V": {"mean": -0.536, "standard_error": 0.068, "cells": 127, "mean_from_the_stack_with_no_layer": -0.275}, "r2SCAN": {"vacuum_step_hafnia_less_silica_eV": -1.115, "slab_gap_eV": 4.431, "highest_filled_state_shares": {"O": 0.97, "Si": 0.01, "Hf": 0.0, "La": 0.01, "Eu": 0.01}, "lowest_empty_state_shares": {"O": 0.01, "Si": 0.0, "Hf": 0.01, "La": 0.96, "Eu": 0.01}, "threshold_shift_V": -0.41, "largest_force_left_eV_per_angstrom": 0.228, "dopants": {"Eu": {"effective_coordination_number": 5.39, "oxygen_bond_angstrom": 2.3, "share_of_its_oxygens_on_Si": 0.47, "share_of_its_oxygens_on_Hf": 0.58}, "La": {"effective_coordination_number": 5.13, "oxygen_bond_angstrom": 2.405, "share_of_its_oxygens_on_Si": 0.42, "share_of_its_oxygens_on_Hf": 0.53}}, "Si_O_Si_bridges": 41, "oxygens_on_one_Si": 14, "O_O_bonds": 0}, "structure_from_the_learned_potentials": {"cell_angstrom": [10.5, 10.5, 29.0], "elements": "O Si Si O O O Si O O O O Si O Si Si O Si Si O O O Si Si O O O O O O O O O Si O O O Si Si O O O Si O O O O Si O Si O Si O O O O Si O O Si Si O O Si Si O O Si O Si O O O Hf O O Hf O O Hf O O O Hf Hf Hf O O Hf O O Hf O O Hf O O O Hf O O O O O O Hf Hf O O O O O O O O O O O Hf Hf O O O O O O Hf Hf O O Hf O O Hf Hf Hf O O O O Hf O Hf Hf Hf La La O Eu O O O La Eu O La O Eu O O O O O O Eu", "tags": "11011110011110101111101110110111100101000000001100000110011111001001000012212211222112212211122211111112211121121222122111212212221122222111122111111111111111111111", "positions_angstrom": [[1.756, 2.498, 9.139], [1.77, 8.324, 9.213], [0.545, 3.571, 8.634], [9.345, 9.153, 13.472], [10.432, 4.127, 10.012], [8.456, 3.476, 11.735], [0.359, 2.759, 13.858], [4.433, 6.752, 5.048], [5.133, 9.379, 5.544], [5.069, 0.889, 14.117], [4.818, 5.51, 9.293], [9.806, 7.074, 10.732], [6.985, 9.874, 12.62], [8.955, 9.348, 6.684], [4.309, 8.445, 15.524], [5.259, 4.156, 5.104], [8.459, 9.282, 12.143], [6.148, 10.129, 13.985], [8.564, 7.684, 11.631], [4.47, 1.99, 9.347], [0.342, 2.664, 12.209], [8.358, 6.497, 7.938], [3.57, 9.876, 10.906], [0.152, 6.212, 11.827], [3.092, 3.606, 11.104], [4.256, 7.725, 7.485], [9.041, 6.509, 9.407], [0.488, 8.067, 10.15], [6.817, 6.023, 7.861], [9.744, 1.688, 14.412], [5.825, 2.919, 11.901], [3.08, 9.436, 15.421], [5.569, 0.757, 9.219], [9.848, 2.943, 7.66], [9.446, 10.3, 7.898], [0.206, 4.315, 14.352], [4.066, 5.213, 5.482], [3.048, 2.287, 10.144], [5.896, 3.523, 7.514], [5.955, 1.586, 5.588], [10.474, 4.151, 5.371], [6.244, 3.152, 5.968], [1.408, 8.662, 7.721], [2.59, 8.597, 5.48], [10.284, 9.016, 5.759], [8.441, 7.936, 7.258], [6.918, 4.016, 11.52], [9.624, 1.711, 9.98], [6.064, 0.06, 6.202], [7.864, 3.404, 5.781], [1.165, 8.214, 6.188], [2.559, 4.74, 5.034], [1.379, 4.453, 7.537], [7.206, 0.98, 9.284], [3.076, 0.994, 11.273], [1.242, 4.994, 5.986], [0.971, 6.608, 6.017], [2.602, 6.832, 9.222], [9.792, 2.96, 11.023], [8.764, 0.457, 9.39], [5.092, 10.151, 10.316], [6.942, 4.252, 9.868], [9.262, 3.897, 6.446], [3.867, 6.323, 8.274], [2.62, 9.608, 9.602], [5.434, 0.229, 7.702], [4.122, 8.143, 5.887], [8.8, 9.952, 10.678], [6.134, 4.733, 8.575], [9.126, 5.378, 7.088], [7.634, 10.082, 6.045], [3.843, 5.244, 7.081], [5.804, 1.953, 15.877], [5.645, 7.638, 22.149], [5.643, 10.362, 21.956], [0.388, 1.983, 18.539], [9.144, 7.638, 22.148], [7.396, 5.152, 23.911], [0.089, 7.803, 17.438], [3.998, 3.804, 20.07], [9.147, 10.361, 21.956], [0.394, 2.711, 23.961], [9.144, 3.859, 23.538], [9.037, 5.27, 19.757], [7.48, 2.388, 18.681], [3.893, 5.153, 23.911], [9.142, 2.388, 22.148], [3.945, 7.27, 18.154], [3.893, 7.961, 23.963], [7.394, 2.71, 23.966], [8.987, 10.082, 19.847], [0.257, 0.947, 20.262], [9.136, 6.524, 18.1], [9.146, 9.108, 23.539], [0.395, 7.96, 23.962], [0.395, 10.403, 23.913], [8.966, 0.836, 18.262], [2.308, 4.999, 19.793], [5.731, 6.252, 18.184], [7.705, 2.238, 16.586], [7.392, 6.331, 20.343], [7.332, 9.098, 19.232], [10.376, 8.824, 19.301], [0.393, 5.153, 23.911], [2.145, 3.858, 23.537], [9.001, 0.678, 15.987], [5.717, 3.432, 18.25], [5.72, 0.963, 18.185], [7.394, 10.401, 23.913], [2.312, 0.876, 18.216], [5.409, 8.703, 14.322], [9.146, 5.112, 21.953], [3.854, 6.359, 20.187], [2.145, 10.361, 21.956], [5.645, 5.112, 21.955], [5.645, 2.387, 22.15], [7.372, 1.059, 20.32], [5.645, 3.859, 23.538], [7.394, 6.523, 22.437], [2.729, 5.613, 17.908], [7.433, 3.887, 20.031], [0.458, 5.894, 20.22], [2.145, 2.387, 22.148], [0.333, 1.335, 16.651], [3.894, 2.711, 23.964], [3.894, 1.272, 22.439], [5.723, 4.972, 19.771], [7.395, 7.96, 23.965], [2.143, 5.112, 21.954], [2.144, 9.108, 23.538], [9.48, 3.458, 18.743], [4.309, 8.828, 19.468], [0.393, 6.522, 22.436], [5.645, 9.109, 23.539], [0.393, 1.272, 22.438], [2.144, 7.639, 22.146], [3.894, 10.402, 23.914], [9.308, 9.101, 16.592], [0.535, 6.771, 15.741], [3.909, 2.28, 18.691], [2.06, 8.164, 17.9], [7.393, 1.273, 22.439], [3.894, 6.523, 22.437], [5.682, 10.21, 19.772], [9.359, 6.72, 14.03], [2.132, 5.098, 15.591], [1.886, 3.291, 18.789], [2.341, 0.834, 15.932], [3.951, 6.84, 15.612], [5.524, 3.554, 14.817], [1.928, 2.365, 14.305], [2.575, 5.988, 11.671], [7.254, 7.645, 17.323], [6.733, 5.331, 12.467], [2.109, 9.659, 19.745], [4.038, 1.0, 20.285], [4.045, 2.767, 13.008], [3.484, 5.054, 13.501], [3.389, 8.575, 11.82], [7.419, 6.64, 15.34], [3.913, 2.19, 16.576], [5.143, 8.578, 16.944], [7.073, 0.133, 15.257], [5.7, 5.668, 14.331]]}, "structure_after_r2SCAN": {"cell_angstrom": [10.5, 10.5, 29.0], "elements": "O Si Si O O O Si O O O O Si O Si Si O Si Si O O O Si Si O O O O O O O O O Si O O O Si Si O O O Si O O O O Si O Si O Si O O O O Si O O Si Si O O Si Si O O Si O Si O O O Hf O O Hf O O Hf O O O Hf Hf Hf O O Hf O O Hf O O Hf O O O Hf O O O O O O Hf Hf O O O O O O O O O O O Hf Hf O O O O O O Hf Hf O O Hf O O Hf Hf Hf O O O O Hf O Hf Hf Hf La La O Eu O O O La Eu O La O Eu O O O O O O Eu", "tags": "11011110011110101111101110110111100101000000001100000110011111001001000012212211222112212211122211111112211121121222122111212212221122222111122111111111111111111111", "positions_angstrom": [[1.737, 2.489, 9.139], [1.821, 8.33, 9.198], [0.545, 3.571, 8.634], [9.418, 9.575, 13.507], [10.38, 4.154, 9.957], [8.532, 3.421, 11.717], [0.538, 2.64, 13.611], [4.433, 6.752, 5.048], [5.133, 9.379, 5.544], [5.074, 0.491, 13.987], [4.826, 5.51, 9.302], [9.966, 7.057, 10.703], [7.033, 9.618, 12.452], [8.955, 9.348, 6.684], [4.513, 8.022, 15.34], [5.259, 4.156, 5.104], [8.606, 9.307, 12.128], [6.186, 9.774, 13.814], [8.925, 7.699, 11.825], [4.453, 1.943, 9.273], [0.511, 2.598, 11.977], [8.358, 6.497, 7.938], [3.635, 9.85, 10.86], [0.403, 6.12, 11.661], [3.218, 3.567, 11.017], [4.256, 7.725, 7.485], [9.04, 6.584, 9.432], [0.54, 8.144, 10.136], [6.817, 6.023, 7.861], [9.883, 1.653, 14.126], [6.016, 2.54, 11.58], [3.199, 8.878, 15.146], [5.604, 0.756, 9.213], [9.848, 2.943, 7.66], [9.446, 10.3, 7.898], [0.373, 4.182, 14.118], [4.066, 5.213, 5.482], [3.056, 2.245, 10.088], [5.896, 3.523, 7.514], [5.955, 1.586, 5.588], [10.474, 4.151, 5.371], [6.244, 3.152, 5.968], [1.408, 8.662, 7.721], [2.59, 8.597, 5.48], [10.284, 9.016, 5.759], [8.441, 7.936, 7.258], [6.971, 3.795, 11.354], [9.636, 1.692, 9.913], [6.064, 0.06, 6.202], [7.864, 3.404, 5.781], [1.165, 8.214, 6.188], [2.559, 4.74, 5.034], [1.379, 4.453, 7.537], [7.24, 0.941, 9.252], [3.103, 0.952, 11.222], [1.242, 4.994, 5.986], [0.971, 6.608, 6.017], [2.607, 6.818, 9.215], [9.838, 2.931, 10.935], [8.79, 0.426, 9.358], [5.156, 10.142, 10.31], [7.044, 4.176, 9.753], [9.262, 3.897, 6.446], [3.867, 6.323, 8.274], [2.721, 9.59, 9.537], [5.434, 0.229, 7.702], [4.122, 8.143, 5.887], [8.889, 9.907, 10.635], [6.134, 4.733, 8.575], [9.126, 5.378, 7.088], [7.634, 10.082, 6.045], [3.843, 5.244, 7.081], [6.111, 1.607, 15.702], [6.022, 7.158, 21.72], [6.021, 9.882, 21.527], [0.708, 1.449, 18.034], [9.522, 7.158, 21.719], [7.774, 4.672, 23.481], [0.456, 7.377, 17.148], [4.376, 3.314, 19.622], [9.524, 9.881, 21.527], [0.771, 2.231, 23.531], [9.522, 3.379, 23.108], [9.421, 4.77, 19.348], [7.918, 1.932, 18.253], [4.271, 4.673, 23.482], [9.52, 1.908, 21.719], [4.297, 6.801, 17.884], [4.271, 7.481, 23.534], [7.771, 2.23, 23.537], [9.341, 9.668, 19.452], [0.617, 0.518, 19.824], [9.554, 6.036, 17.734], [9.523, 8.628, 23.11], [0.772, 7.48, 23.533], [0.773, 9.923, 23.484], [9.318, 0.378, 17.875], [2.657, 4.476, 19.422], [6.061, 5.746, 17.783], [8.06, 1.787, 16.202], [7.776, 5.85, 19.9], [7.675, 8.69, 18.909], [10.726, 8.396, 18.952], [0.771, 4.673, 23.482], [2.522, 3.378, 23.108], [9.281, 0.197, 15.32], [6.113, 2.93, 17.772], [5.951, 0.501, 17.739], [7.772, 9.921, 23.484], [2.634, 0.444, 17.745], [5.562, 8.285, 14.095], [9.524, 4.632, 21.524], [4.239, 5.84, 19.824], [2.523, 9.881, 21.527], [6.022, 4.632, 21.526], [6.022, 1.907, 21.721], [7.712, 0.625, 19.898], [6.022, 3.379, 23.108], [7.771, 6.043, 22.008], [3.088, 5.14, 17.609], [7.806, 3.42, 19.593], [0.826, 5.401, 19.824], [2.522, 1.907, 21.719], [0.601, 0.675, 16.16], [4.272, 2.231, 23.534], [4.272, 0.792, 22.01], [6.096, 4.473, 19.345], [7.772, 7.48, 23.536], [2.521, 4.632, 21.525], [2.522, 8.628, 23.109], [9.847, 2.977, 18.29], [4.668, 8.356, 19.194], [0.771, 6.042, 22.007], [6.023, 8.629, 23.11], [0.77, 0.792, 22.009], [2.521, 7.159, 21.717], [4.272, 9.922, 23.485], [9.63, 8.532, 16.213], [1.002, 6.404, 15.483], [4.21, 1.824, 18.272], [2.433, 7.655, 17.651], [7.771, 0.793, 22.01], [4.271, 6.043, 22.008], [6.007, 9.782, 19.362], [9.767, 6.316, 13.958], [2.437, 4.595, 15.429], [2.167, 2.813, 18.399], [2.694, 0.439, 15.43], [4.23, 6.415, 15.516], [5.901, 3.161, 14.538], [2.082, 2.239, 14.074], [2.879, 5.895, 11.64], [7.632, 7.253, 17.077], [6.557, 5.08, 12.226], [2.48, 9.256, 19.331], [4.369, 0.538, 19.872], [4.282, 2.558, 12.866], [3.698, 4.794, 13.418], [3.468, 8.553, 11.77], [7.806, 6.246, 15.073], [4.136, 1.968, 16.215], [5.418, 8.21, 16.702], [7.171, -0.231, 15.036], [5.965, 5.339, 14.272]]}, "run_times": ["melt and quench of 2 cells with the learned potential PET-MAD, 64 runs (164 atoms): 2,066 to 4,894 s each on 4 vCPUs (AMD EPYC, Intel Xeon).", "r²SCAN relaxation in VASP, 127 runs (164 atoms): 2,316 to 6,812 s each on 16 vCPUs (AMD EPYC, Intel Xeon).", "HSE06 single point in VASP, 4 runs (164 atoms): 1,960 to 2,099 s each on 16 vCPUs (AMD EPYC)."]}